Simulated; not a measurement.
{"formula": "In2Te2Se", "space_group": "I4_1md", "property": "band gap under pressure", "method": {"name": "r²SCAN+rVV10, from cells of slightly less and more volume with the shape and atoms relaxed, at 0 K", "program": "dft", "known_error": "In our tests of r²SCAN on nine mostly stiff crystals without moments, the gap's dE/d ln V was on average 1.0 eV from the measured one and its dE/dP 7 meV per GPa, though a soft crystal's error per GPa can be many times that."}, "notes": ["The slopes leave out spin–orbit coupling, which can change them.", "The remaining notes are on the crystal's structure and ground state.", "The gap in r²SCAN+rVV10 is typically 20 to 30% too narrow, by our tests.", "With spin–orbit coupling a gap in r²SCAN+rVV10 is usually too narrow, so it needn't be nearer the real one than the gap without."], "caution": "Some of these results are doubtful; see the notes after them.", "structure": {"cell": {"a": 7.917, "c": 12.769}, "sites": [["In", "8b", 0, 0.2413, 0], ["Te", "8b", 0, 0.2371, 0.2191], ["Se", "4a", 0, 0, 0.6315]], "relaxed_in": "r²SCAN+rVV10", "starting_structure": "a calculated one from the Alexandria database"}, "values": {"gap_slope_with_pressure_meV_per_GPa": null, "gap_slope_with_log_volume_eV": null, "least_direct_gap_slope_with_log_volume_eV": null, "hydrostatic_bulk_modulus_GPa": 15.6}, "ground_state": {"method": "r²SCAN+rVV10", "program": "dft", "energy_above_hull_meV_per_atom": 83, "band_gap_eV": 1.49, "band_gap_with_spin_orbit_eV": 1.35, "magnetic_order": "none"}, "notes_on_the_results": {"notes": ["With 2% less and more volume (steps of 0.02 in ln V), and the shape and atoms relaxed, the pressure changes by +0.32 and −0.30 GPa, which is a bulk modulus of 15.6 GPa. Each 1% of volume changes a by 0.24% and c by 0.52%.", "The r²SCAN+rVV10 gap changes by −14 meV when squeezed and by +1 meV when stretched. Those make no single slope. The squeezed side alone gives a dE/d ln V of 0.69 eV and the stretched side 0.05, and neither counts as a result.", "The least direct gap changes by −14 meV when squeezed and by +1 meV when stretched. Those make no single slope. The squeezed side alone gives a dE/d ln V of 0.69 eV and the stretched side 0.05, and neither counts as a result.", "In this method a strain lowers the structure's energy, so it is mechanically unstable, and these results are for it with its symmetry kept."]}, "run_times": {"this_property": ["r²SCAN+rVV10 relaxation in a fixed cell, 5 runs (10 atoms, 5×5×5 k-mesh): from 9 s (1 step) to 29 s (5 steps) on 16 vCPUs (AMD EPYC), summing to 88 s.", "r²SCAN+rVV10 single point with band energies, 3 runs (10 atoms, 3×3×3 k-mesh, bands at 32 k-points): 28 to 39 s each on 4 vCPUs (AMD EPYC), summing to 1.7 min.", "Together these used 30 vCPU-minutes."]}}